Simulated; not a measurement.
{"formula": "GeSe2", "space_group": "P2_1/c", "property": "surface energy and band edges", "of": {"face": "(0 1 1)", "termination": "2 Se, with Se at 0.92 Å, Se at 1.16 Å, Ge at 1.90 Å and 2 Ge at 2.32 Å beneath it as cut"}, "method": {"name": "r²SCAN+rVV10 on a slab, with HSE06 for the band edges that are marked so", "program": "dft", "known_error": "In our tests on ten faces, ionisation energies were on average 0.4 eV off in HSE06 and 0.8 in r²SCAN, and up to 1.1 and 1.7 too low (MgO), and seven faces' affinities 0.3 and 0.4 eV off on average, and up to 0.9 and 1.2; the surface energy is untested."}, "notes": ["Layers, chains or molecules can stay where the learned potential left them, with forces under the limit, so the outer atoms' moves are unsure.", "The cut isn't flat, but goes round some atoms.", "The cut breaks 2.8 Ge–Se (2.38 Å) bonds per nm², for the two new faces together.", "The slab is bare and stoichiometric. A learned potential (PET-OMat) chose its cut and starting positions, from which r²SCAN+rVV10 relaxed it, with its middle held. A reconstruction may have been missed.", "The remaining notes are on the crystal's structure and ground state.", "A real form can lie above another if it is made at high pressure or temperature. DFT can also misrank two forms, as r²SCAN puts rutile above anatase, and hcp Co above bcc.", "The gap in r²SCAN+rVV10 is typically 20 to 30% too narrow, by our tests."], "caution": "The crystal's structure or ground state is in some doubt; see the notes after the results.", "values": {"surface_energy_J_per_m2": 0.31, "ionisation_energy_eV": 5.97, "electron_affinity_eV": 4.12, "ionisation_energy_hse06_eV": 6.3, "electron_affinity_hse06_eV": 3.87, "gap_at_face_eV": 1.85, "tensile_surface_stress_averaged_over_directions_N_per_m": 0.0, "outer_atoms_move_out_from_slab_middle_A": {"Se": {"least": -0.05, "greatest": 0.1}}}, "structure": {"cell": {"a": 7.035, "b": 16.937, "c": 11.844, "beta": 90.84}, "sites": [["Ge", "4e", 0.1708, 0.1492, 0.2772], ["Ge", "4e", 0.1592, 0.5005, 0.2994], ["Ge", "4e", 0.342, 0.1537, 0.7216], ["Ge", "4e", 0.326, 0.6903, 0.2269], ["Se", "4e", 0.0824, 0.6605, 0.0948], ["Se", "4e", 0.1585, 0.2449, 0.1334], ["Se", "4e", 0.174, 0.0223, 0.1927], ["Se", "4e", 0.2296, 0.116, 0.9019], ["Se", "4e", 0.2774, 0.0358, 0.6195], ["Se", "4e", 0.326, 0.6775, 0.791], ["Se", "4e", 0.3278, 0.6071, 0.3863], ["Se", "4e", 0.4259, 0.1705, 0.4034]], "relaxed_in": "r²SCAN+rVV10", "starting_structure": "a calculated one from the Materials Project", "slab": {"atoms": 144, "thickness_A": 29.1, "surface_cell": {"a": 7.03, "b": 20.67, "gamma": 90.5}}}, "ground_state": {"method": "r²SCAN+rVV10", "program": "dft", "energy_above_hull_meV_per_atom": 9, "magnetic_order": "none"}, "notes_on_the_results": {"notes": ["Relaxing forms new Se–Se bonds of 2.33 Å.", "The remaining notes are on the crystal's structure and ground state.", "The crystal lies 9 meV per atom above another structure of this formula, one from the Materials Project in space group I-42d, whose strongest bonds, judged by their lengths, form a three-dimensional network."]}, "run_times": {"this_property": ["The learned potential PET-OMat, first guess at the structure, which DFT may not use (48 atoms): 10 s on 4 vCPUs (Intel Xeon).", "The learned potential PET-OMat, screening and relaxations of candidate slabs, 4 runs: from 2.2 min (at most 128 atoms, 1 face) to 8.9 min (at most 128 atoms, 11 faces) on 16 vCPUs, summing to 18 min.", "r²SCAN+rVV10 relaxation in a fixed cell, 6 runs (3 k-points, cell with vacuum): from 42 s (48 atoms, 7 steps) to 5.6 min (144 atoms, 7 steps) on 16 vCPUs (AMD EPYC), summing to 17 min.", "r²SCAN+rVV10 single point, 12 runs: from 13 s (48 atoms, 9 k-points) to 2.1 min (144 atoms, 3 k-points, cell with vacuum) on 16 vCPUs (AMD EPYC), summing to 11 min.", "r²SCAN+rVV10 single point with band energies, 5 runs: from 16 s (48 atoms, 6 k-points, bands at 1 k-point) to 6.2 min (144 atoms, 3 k-points, bands at 11 k-points, cell with vacuum) on 16 vCPUs (AMD EPYC), summing to 15 min.", "HSE06 single point with band energies (48 atoms, 4 k-points, bands at 2 k-points): 80 s on 32 vCPUs (AMD EPYC).", "HSE06 single point (48 atoms, 2 k-points, cell with vacuum): 15 min on 16 vCPUs (AMD EPYC).", "HSE06 single point (96 atoms, 2 k-points, cell with vacuum): 3.6 h on 32 vCPUs (Intel Xeon).", "HSE06 single point, out of memory (96 atoms, 2 k-points, cell with vacuum): 91 s on 16 vCPUs (AMD EPYC).", "Together these used 136 vCPU-hours.", "These runs were for 3 cuts of its faces together."]}}